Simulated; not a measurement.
{"formula": "YIn2PuSe4", "space_group": "P2/m", "property": "orbital make-up of the electronic states", "method": {"name": "r²SCAN+rVV10, with Löwdin's projections of the states", "program": "our DFT code", "known_error": "In our tests on 61 crystals, our DFT code and VASP agreed within 0.05 eV on a centre and 1 point on a share nine times in ten, but another choice of orbitals often changes a share by 10 to 60% of itself, and typically moves a centre by 0.1 eV, or by 0.3 for an early metal's d and 0.7 for a metal's p."}, "notes": ["Our DFT code projects the states on free atoms' orbitals, made orthogonal by Löwdin's method, and our own script averages over energy, so counts and shares are approximate.", "A shell's centre is the mean energy of the middle 80% of its filled states, over all its element's atoms, and its marks are the means around their 10% and 90% points. Its count includes its share of the bonds, so a formally empty shell has one too.", "Energies are from the valence-band top, and states are counted down to −12 eV, or −17 for Y 4d, In 5s, In 5p, Pu 6d and Se 4p. A shell may have gaps between its marks, so its centre is a mean and needn't be a level. Weight in a distant band can pull a mark far out, and the centre too.", "In reality the 5f states of Pu are much changed by spin–orbit coupling and by correlation, which are left out, so their figures are only a rough guide.", "The shares of the highest filled and the lowest empty state are means over any states that are degenerate with them. Those within 0.3 eV can differ, since a flatter band nearby can outweigh that state.", "The rest of the states lies in shells that aren't named, such as most elements' outer s, or in no orbital, as between the atoms. Most metals' empty p shells aren't projected on, so their neighbours' counts and shares take in part of that weight.", "The d shells of Y and Pu are wide enough to take in part of the neighbours' states, so their weight in the filled states can be too high.", "These states are calculated without spin–orbit coupling, which would split In 5p and Se 4p.", "The remaining notes are on the crystal's structure and ground state.", "A partly filled 5f shell has several states in r²SCAN, and a calculation can end in one that is up to 0.1 eV per atom above the lowest, with another gap and another ranking of the magnetic orders.", "r²SCAN puts the filled 5f levels of plutonium too high and the empty ones too low, so the real gap may be much wider than r²SCAN's.", "r²SCAN+rVV10 can choose the wrong magnetic order, or give one to a crystal that really has none."], "caution": "The crystal's structure or ground state is in some doubt; see the notes after the results.", "structure": {"cell": {"a": 7.247, "b": 4.149, "c": 7.989, "beta": 107.31}, "sites": [["Y", "1a", 0, 0, 0], ["In", "1f", 0, 0.5, 0.5], ["In", "1g", 0.5, 0, 0.5], ["Pu", "1e", 0.5, 0.5, 0], ["Se", "2m", 0.2569, 0, 0.7874], ["Se", "2n", 0.2313, 0.5, 0.2105]], "relaxed_in": "r²SCAN+rVV10", "starting_structure": "a calculated one from the Alexandria database"}, "values": {"filled_shells": {"Y 4d": {"electrons_per_atom": 1.8, "centre_eV": null, "lower_mark_eV": null, "upper_mark_eV": -1.2}, "In 5s": {"electrons_per_atom": 1.9, "centre_eV": -3.34, "lower_mark_eV": -5.6, "upper_mark_eV": -0.9}, "In 5p": {"electrons_per_atom": 1.0, "centre_eV": null, "lower_mark_eV": null, "upper_mark_eV": -2.3}, "Pu 6d": {"electrons_per_atom": 2.1, "centre_eV": null, "lower_mark_eV": null, "upper_mark_eV": -1.5}, "Pu 5f": {"electrons_per_atom": 5.3, "centre_eV": -0.84, "lower_mark_eV": -2.1, "upper_mark_eV": -0.3}, "Se 4p": {"electrons_per_atom": 4.5, "centre_eV": -2.94, "lower_mark_eV": -4.6, "upper_mark_eV": -1.5}}, "shares_within_0.3_eV_of_the_valence_band_top_percent": {"Pu 5f": 83, "Se 4p": 10, "In 5s": 4, "Y 4d": 1, "the rest": 1}, "shares_within_0.3_eV_of_the_conduction_band_bottom_percent": {"Pu 5f": 85, "Se 4p": 7, "Pu 6d": 2, "In 5p": 2, "Y 4d": 2, "In 5s": 1, "the rest": 1}, "shares_of_the_highest_filled_state_percent": {"Se 4p": 44, "Pu 5f": 29, "In 5s": 24, "the rest": 3}, "shares_of_the_lowest_empty_state_percent": {"Pu 5f": 91, "Y 4d": 3, "Se 4p": 3, "In 5p": 1, "the rest": 2}}, "ground_state": {"method": "r²SCAN+rVV10", "program": "our DFT code", "energy_above_hull_meV_per_atom": 61, "magnetic_order": "antiferromagnetic"}, "notes_on_the_results": {"notes": ["Part of Y 4d lies far down, among the s bands, which pull its lower mark down to −11.1 eV, and can pull its centre too, which comes out at −3.60 eV, so neither is given as a value.", "Part of In 5p lies far down, among the s bands, which pull its lower mark down to −12.9 eV, and can pull its centre too, which comes out at −4.69 eV, so neither is given as a value.", "Part of Pu 6d lies far down, among the s bands, which pull its lower mark down to −13.0 eV, and can pull its centre too, which comes out at −4.80 eV, so neither is given as a value.", "The remaining notes are on the crystal's structure and ground state.", "The ground state's moments on plutonium are the spins alone, without the orbital moments that spin–orbit coupling brings. The real moments on plutonium, and their order, may be quite different, or they may vanish."]}, "run_times": {"this_property": ["Our DFT code, r²SCAN+rVV10 single point with density of states (16 atoms, 84 k-points, 392-point k-mesh for the density of states, spin-polarised): 2.9 min on 16 vCPUs (Intel Xeon)."]}}